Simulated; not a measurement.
{"series": "Sr through openings in monolayer 1H-MoSe₂", "what_changes": "the opening", "about": "These values are gathered from the members' own records, and the series may have further members that aren't given here. A pair of members is compared in the methods that have both. The methods disagree on it if two put it in opposite orders, each by more than any stated margin, and it's otherwise too close to tell if one is within that margin. Signs are counted likewise. A percentage is null where the mean size is within the margin. Agreement between methods doesn't show that they're right.", "quantities": [{"quantity": "the barrier for one neutral atom to pass through, from where it lands on the upper face (0 where it falls into the opening; a low one can hide a deep trap, as it leaves out the energy to get away), in eV", "methods_and_checks": ["Plane-wave PAW DFT in our DFT code, on a neutral, free-standing sheet. r²SCAN+rVV10 (in TaS₂ and NbS₂, rev-vdW-DF2) relaxed the minima and paths, which the learned potential PET-MAD-S 1.6 proposed, and the other functionals are single points at its structures. The barriers are unchecked, as we found no measured one for a metal's passage through a known opening. Against related measurements, mostly on supported sheets or bulk crystals, r²SCAN+rVV10 missed two of our marks. Taking a top under the free atom's energy plus 0.3 eV as passable, it gave 4 of 5 reported outcomes (3 of them inferred with DFT's help), but not the only one that was blocked, Au at bilayer silica. For K on graphene it gave a binding 46% (0.46 eV) stronger, and a height just over 7% lower, than those on graphite, against marks of 25% and 7%. It met our marks on 6 bond lengths in graphene's holes (1.2% off on average; 4 are EXAFS fits of N-doped carbon powders) and on adatoms' sites and magnetism (5 of 6 right, but not Co's site). The search can miss a lower path or minimum. A second one, with other random starts and twice the effort, moved 5 of 58 random cases' barriers by over 0.1 eV: one down by 0.4 eV (53%), and four up by 8 to 14%. Another learned potential led DFT to a barrier over 0.1 eV lower in 2 of 27 (by 4 to 5%), and to such a deeper minimum in 1 of 28 (by 7% of its binding). Cells about twice as large moved 10 barriers by 0.05 eV on average (1.5% of their mean, but 45% of the smallest), and their binding energies by up to 7%, though the cases that depend most on the k-mesh weren't among them. In 4 cases VASP, on the same structures, differed by up to 0.02 eV in the barrier (at most 8%) and up to 0.13 eV in the binding energy (29% of that one)."], "members": [{"member": "O in place of one Se of the upper face", "note": "In r²SCAN+rVV10 the cell's moment is 2 μB at the upper landing and 0 at the top, so the barrier assumes that the spin changes freely on the way.", "r²SCAN+rVV10": 5.52, "HSE06+rVV10": 4.91, "rev-vdW-DF2": 5.15, "RPBE": 5.32}, {"member": "no defect", "note": "In r²SCAN+rVV10 the cell's moment is 2 μB at the upper landing and 0 at the top, so the barrier assumes that the spin changes freely on the way.", "r²SCAN+rVV10": 5.32, "HSE06+rVV10": 4.81, "rev-vdW-DF2": 5.11, "RPBE": 5.5}, {"member": "one Mo vacancy", "note": "A trap lies on the path, out of which the atom has to climb about 1.7 eV in r²SCAN+rVV10, more than the barrier from above. In r²SCAN+rVV10 the opening holds the atom 3.7 eV more tightly than the perfect sheet does, so getting away costs more than passing.", "r²SCAN+rVV10": 0.92, "HSE06+rVV10": 0.62, "rev-vdW-DF2": 0.88, "RPBE": 0.95}, {"member": "one Se vacancy in the upper face", "note": "In r²SCAN+rVV10 the cell's moment is 2 μB at the upper landing and 0 at the top, so the barrier assumes that the spin changes freely on the way.", "r²SCAN+rVV10": 6.74, "HSE06+rVV10": 6.3, "rev-vdW-DF2": 6.5, "RPBE": 6.7}, {"member": "two Se vacancies, one in each face and as close as they can be", "note": "In r²SCAN+rVV10 the cell's moment is 0 μB at the upper landing and 2 at the top, so the barrier assumes that the spin changes freely on the way.", "r²SCAN+rVV10": 4.03, "HSE06+rVV10": 2.87, "rev-vdW-DF2": 4.49, "RPBE": 4.67}, {"member": "a vacancy of one Mo and three of its Se neighbours (cut from the upper face)", "note": "In r²SCAN+rVV10 the opening holds the atom 2.9 eV more tightly than the perfect sheet does, so getting away costs more than passing.", "r²SCAN+rVV10": 1.18, "HSE06+rVV10": 0.85, "rev-vdW-DF2": 1.28, "RPBE": 1.26}, {"member": "two neighbouring empty Se columns", "note": "In r²SCAN+rVV10 the opening holds the atom 2.9 eV more tightly than the perfect sheet does, so getting away costs more than passing.", "r²SCAN+rVV10": 0.94, "HSE06+rVV10": 0.42, "rev-vdW-DF2": 0.88, "RPBE": 1.19}, {"member": "a vacancy of one Mo and all its six Se neighbours", "note": "In r²SCAN+rVV10 the opening holds the atom 4.2 eV more tightly than the perfect sheet does, so getting away costs more than passing. ", "r²SCAN+rVV10": 0.54, "HSE06+rVV10": 0.32, "rev-vdW-DF2": 0.43, "RPBE": 0.51}], "agreement": {"margin": 0.1, "all methods": {"on_each_member's_sign": {"agree": 8, "disagree": 0}, "on_each_pair's_order": {"agree": 24, "disagree": 2, "too_close_to_tell": 2}}, "HSE06+rVV10 against r²SCAN+rVV10": {"on_each_member's_sign": {"agree": 8, "disagree": 0}, "on_each_pair's_order": {"agree": 25, "disagree": 0, "too_close_to_tell": 3}, "mean_difference": -0.511, "mean_absolute_difference_as_percent_of_the_mean_size": 16.2, "mean_absolute_difference_in_changes_between_members_as_percent_of_their_mean_size": 10.6}, "rev-vdW-DF2 against r²SCAN+rVV10": {"on_each_member's_sign": {"agree": 8, "disagree": 0}, "on_each_pair's_order": {"agree": 26, "disagree": 0, "too_close_to_tell": 2}, "mean_difference": -0.0587, "mean_absolute_difference_as_percent_of_the_mean_size": 6.3, "mean_absolute_difference_in_changes_between_members_as_percent_of_their_mean_size": 9.8}, "RPBE against r²SCAN+rVV10": {"on_each_member's_sign": {"agree": 8, "disagree": 0}, "on_each_pair's_order": {"agree": 25, "disagree": 1, "too_close_to_tell": 2}, "mean_difference": 0.114, "mean_absolute_difference_as_percent_of_the_mean_size": 5.8, "mean_absolute_difference_in_changes_between_members_as_percent_of_their_mean_size": 9.7}}}, {"quantity": "the atom's binding energy in the deepest minimum that was found at the opening with the sheet's atoms in their places, from the free atom (positive where it binds), in eV", "methods_and_checks": ["Plane-wave PAW DFT in our DFT code, on a neutral, free-standing sheet. r²SCAN+rVV10 (in TaS₂ and NbS₂, rev-vdW-DF2) relaxed the minima and paths, which the learned potential PET-MAD-S 1.6 proposed, and the other functionals are single points at its structures. The barriers are unchecked, as we found no measured one for a metal's passage through a known opening. Against related measurements, mostly on supported sheets or bulk crystals, r²SCAN+rVV10 missed two of our marks. Taking a top under the free atom's energy plus 0.3 eV as passable, it gave 4 of 5 reported outcomes (3 of them inferred with DFT's help), but not the only one that was blocked, Au at bilayer silica. For K on graphene it gave a binding 46% (0.46 eV) stronger, and a height just over 7% lower, than those on graphite, against marks of 25% and 7%. It met our marks on 6 bond lengths in graphene's holes (1.2% off on average; 4 are EXAFS fits of N-doped carbon powders) and on adatoms' sites and magnetism (5 of 6 right, but not Co's site). The search can miss a lower path or minimum. A second one, with other random starts and twice the effort, moved 5 of 58 random cases' barriers by over 0.1 eV: one down by 0.4 eV (53%), and four up by 8 to 14%. Another learned potential led DFT to a barrier over 0.1 eV lower in 2 of 27 (by 4 to 5%), and to such a deeper minimum in 1 of 28 (by 7% of its binding). Cells about twice as large moved 10 barriers by 0.05 eV on average (1.5% of their mean, but 45% of the smallest), and their binding energies by up to 7%, though the cases that depend most on the k-mesh weren't among them. In 4 cases VASP, on the same structures, differed by up to 0.02 eV in the barrier (at most 8%) and up to 0.13 eV in the binding energy (29% of that one)."], "members": [{"member": "O in place of one Se of the upper face", "r²SCAN+rVV10": 2.66, "HSE06+rVV10": 2.55, "rev-vdW-DF2": 1.95, "RPBE": 1.18}, {"member": "no defect", "r²SCAN+rVV10": 1.46, "HSE06+rVV10": 1.31, "rev-vdW-DF2": 1.0, "RPBE": 0.41}, {"member": "one Mo vacancy", "r²SCAN+rVV10": 5.15, "HSE06+rVV10": 5.42, "rev-vdW-DF2": 4.45, "RPBE": 3.61}, {"member": "one Se vacancy in the upper face", "r²SCAN+rVV10": 4.17, "HSE06+rVV10": 4.26, "rev-vdW-DF2": 3.38, "RPBE": 2.81}, {"member": "two Se vacancies, one in each face and as close as they can be", "r²SCAN+rVV10": 3.75, "HSE06+rVV10": 3.75, "rev-vdW-DF2": 3.14, "RPBE": 2.53}, {"member": "a vacancy of one Mo and three of its Se neighbours (cut from the upper face)", "r²SCAN+rVV10": 4.4, "HSE06+rVV10": 4.39, "rev-vdW-DF2": 3.78, "RPBE": 3.19}, {"member": "two neighbouring empty Se columns", "r²SCAN+rVV10": 4.37, "HSE06+rVV10": 4.45, "rev-vdW-DF2": 3.48, "RPBE": 2.9}, {"member": "a vacancy of one Mo and all its six Se neighbours", "r²SCAN+rVV10": 5.62, "HSE06+rVV10": 5.31, "rev-vdW-DF2": 5.15, "RPBE": 4.67}], "agreement": {"margin": 0.1, "all methods": {"on_each_member's_sign": {"agree": 8, "disagree": 0}, "on_each_pair's_order": {"agree": 25, "disagree": 1, "too_close_to_tell": 2}}, "HSE06+rVV10 against r²SCAN+rVV10": {"on_each_member's_sign": {"agree": 8, "disagree": 0}, "on_each_pair's_order": {"agree": 26, "disagree": 1, "too_close_to_tell": 1}, "mean_difference": -0.0175, "mean_absolute_difference_as_percent_of_the_mean_size": 3.2, "mean_absolute_difference_in_changes_between_members_as_percent_of_their_mean_size": 13.4}, "rev-vdW-DF2 against r²SCAN+rVV10": {"on_each_member's_sign": {"agree": 8, "disagree": 0}, "on_each_pair's_order": {"agree": 26, "disagree": 0, "too_close_to_tell": 2}, "mean_difference": -0.656, "mean_absolute_difference_as_percent_of_the_mean_size": 16.6, "mean_absolute_difference_in_changes_between_members_as_percent_of_their_mean_size": 11.4}, "RPBE against r²SCAN+rVV10": {"on_each_member's_sign": {"agree": 8, "disagree": 0}, "on_each_pair's_order": {"agree": 26, "disagree": 0, "too_close_to_tell": 2}, "mean_difference": -1.29, "mean_absolute_difference_as_percent_of_the_mean_size": 32.6, "mean_absolute_difference_in_changes_between_members_as_percent_of_their_mean_size": 16.5}}}]}